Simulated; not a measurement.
{"fragment": "O", "formula": "O", "covered_by": "Me-amd*, 4 in the cell, or 2.5 a nm²", "abbreviations": {"Me-amd": "N,N'-dimethylacetamidinate, C4H9N2"}, "face": "Ir(111)", "about": "Part of a network of reactions for the thermal atomic layer deposition of Ir on itself. The slab was cut from the crystal at rev-vdW-DF2's lattice (a = 3.859 Å), and is 11.1 Å thick, with its lowest 67% of atoms held. In rev-vdW-DF2's tests of this slab with Cl, CO and an adatom, a finer k-mesh than the energies' moved an energy of adsorption by up to 0.02 eV (1.0%), a wider cell (where the site was the same) by 0.05 eV (2.3%), and more held layers by 0.06 eV (2.9%), where the percentages are of those energies' mean size.", "method": "Plane-wave PAW DFT in our DFT code. rev-vdW-DF2 made the structures and vibrations, from starts that learned potentials proposed, and r²SCAN+rVV10, optB88-vdW and RPBE are single points on those structures. optB88-vdW is close kin to rev-vdW-DF2, so their agreement shows little. RPBE has no dispersion, so it binds large fragments too weakly, to the slab and to each other. A star marks what is adsorbed. Energies are electronic, with no zero-point energy unless they say so. PET-MAD ran with D3 dispersion. The slab is Ir150, with its lowest 100 atoms held, in a cell of 1.61 nm² by 30 Å, with a dipole correction. Its k-mesh is 2×2 shifted for structures and 3×3 shifted for energies, which are extrapolated from a Gaussian smearing of 0.2 eV. Each energy had a search for lower electronic states. rev-vdW-DF2's also tested for a magnet, and the other methods have spin only where it found one. In a bond or a structure the slab's atoms are marked (s) and the layer's (l), and z is from the slab's highest atom under the layer alone. Atoms count as bonded within 1.22 times the sum of their covalent radii plus 0.1 Å, and hollows of different stacking aren't told apart. Wavenumbers are with the slab held still, so by the reduced mass the stretch of a bond to one of its atoms is too low, by up to about half where that atom is much the lighter. The layer is held still too, so the stretch of a heavy atom's bond to one of its light atoms can be several times too low. The layer's copies are spectators, and whatever the equation names is added to them. Every structure has that same count, which stay whole on the slab but are arranged anew, and its energy is taken against the layer alone, as its own search arranged it, which needn't be the lowest way. What is added can squeeze the spectators into the rest of a small cell, which can cost more than on a wide face at this coverage. Only a metal atom that is added, bare or in a complex, may bond to spectators, and not if one of its ligands is their like. Any other bond to one counts as another species, and so as another step. Whether such a layer would form, or last at a process's temperature, isn't tested here.", "the_layer_alone_in_rev-vdW-DF2": {"copies_by_their_bonds": {"N to 1 Ir (×2)": 4}}, "known_errors": ["Against 9 binding energies of H, O and small molecules on Ru, Rh and Ir, derived from measurements, the mean absolute error was 0.33 eV (29% of the mean size) in rev-vdW-DF2, 0.49 (43%) in r²SCAN+rVV10, 0.33 (29%) in optB88-vdW and 0.29 (25%) in RPBE. In rev-vdW-DF2, all of them were too strong. RPBE's error is mostly that of NH₃ and two alkanes, which it binds too weakly or not at all. In rev-vdW-DF2, 7 differences between them of over 0.2 eV (0.61 on average) were 25% off, and 100% had the right sign. So rev-vdW-DF2 missed our pass mark (0.2 eV and 25%, with differences under 50% off and 85% right in sign). Trends between faces are barely tested. No measured case had a halogen, a precursor or a large ligand, or was on Mo or a compound.", "That check is of clean faces. Among spectators only two values were checked, water's binding among O on Ru and CO's barrier to burning among O on Rh (with 0.44 of a layer, against the measured 0.5), and the mean absolute error was 0.18 eV (20% of the mean size) in rev-vdW-DF2, 0.33 (37%) in r²SCAN+rVV10, 0.18 (21%) in optB88-vdW and 0.27 (30%) in RPBE. These are too few for a pass.", "A lower arrangement may exist. A fragment that is no step's reactant has seldom had such a start.", "Of 161 random states and tops on covered faces, a search twice as long from another seed found one lower by over 0.1 eV for 29 (18%), by 1.12 eV at most, and only a higher one for 25. It found one for 1 of the 2 that had none.", "In 14 random cases with no spin in the narrower cells, VASP's r²SCAN+rVV10 gave the saddles' heights over their two ends within 0.008 eV of this program's on average (1.0% of their mean size), and 0.04 eV at worst."], "search": "The learned potential PET-MAD relaxed 73 starts, and then 32 changes to the lowest. Some were set aside, as a spectator broke up (13 starts). Another learned potential relaxed the lowest again. DFT relaxed 4 of the proposed structures.", "reaction": "H2O(g) → O* + H2(g)", "its_energy_eV": {"covered": {"rev-vdW-DF2": 0.4, "r²SCAN+rVV10": 0.38, "optB88-vdW": 0.35, "RPBE": 0.9, "range": "0.55 eV, 108% of their mean size (0.05 eV without RPBE)", "signs": "agree"}, "clean": {"rev-vdW-DF2": 0.44, "r²SCAN+rVV10": 0.42, "optB88-vdW": 0.4, "RPBE": 0.85}}, "rise_from_the_clean_face_eV": {"rev-vdW-DF2": -0.04, "r²SCAN+rVV10": -0.05, "optB88-vdW": -0.05, "RPBE": 0.05, "range": "0.10 eV, of values near zero (0.01 eV without RPBE)", "signs": "differ, but only by RPBE's"}, "in_rev-vdW-DF2": {"bonded": "O to 3 Ir", "bonded_on_the_clean_face": "O to 3 Ir", "bonds_to_the_slab_Å": {"O1–Ir(s)": [2.07, 2.07, 2.09]}, "bader_charge_e": -0.81, "work_function_eV": {"the_layer_alone": 3.1, "with_it": 3.13}, "wavenumbers_cm-1": "318 339 484", "to_the_nearest_spectators_Å": ["O1–H(l) 2.83", "O1–C(l) 3.06", "O1–N(l) 3.24"], "structure_Å": "O1 0.00 0.00 1.25; Ir(s) -0.03 -1.59 -0.12; Ir(s) -1.39 0.76 -0.09; Ir(s) 1.37 0.79 -0.08; H(l) -1.55 1.61 2.98; C(l) -1.77 -1.90 2.87; N(l) 2.60 -1.76 2.05"}, "notes": ["Some of the clean face's values are from a cell of another width."], "run_times": ["a search for a fragment's layers with the learned potential PET-MAD (270 atoms): 10,262 s on 16 vCPUs (AMD EPYC).", "anneals by molecular dynamics, and relaxations with a learned potential, and not DFT (210 atoms): 48 s on one shared H100.", "relaxations with a learned potential, and not DFT, 2 runs (210 to 211 atoms): 1 to 2 s each on one shared H100.", "rev-vdW-DF2 relaxation of a slab in our DFT code, 8 runs (210 to 211 atoms): 314 to 1,038 s each on 16 vCPUs (AMD EPYC, Intel Xeon).", "rev-vdW-DF2 single point on a slab in our DFT code, with a search for lower electronic states, 2 runs (210 to 211 atoms): 858 to 1,086 s each on 32 vCPUs (AMD EPYC, Intel Xeon).", "a search for a fragment's poses with the learned potential PET-MAD (151 atoms): 61 s on 16 vCPUs (AMD EPYC).", "a search for a fragment's poses among spectators with the learned potential PET-MAD (211 atoms): 707 s on 16 vCPUs (AMD EPYC).", "r²SCAN+rVV10 single point on a slab in our DFT code, with a search for lower electronic states, 2 runs (210 to 211 atoms): 373 to 612 s each on 32 vCPUs (AMD EPYC, Intel Xeon).", "optB88-vdW single point on a slab in our DFT code, with a search for lower electronic states, 2 runs (210 to 211 atoms): 190 to 194 s each on 32 vCPUs (AMD EPYC, Intel Xeon).", "RPBE single point on a slab in our DFT code, with a search for lower electronic states, 2 runs (210 to 211 atoms): 107 to 217 s each on 32 vCPUs (AMD EPYC, Intel Xeon).", "rev-vdW-DF2 single point on a slab in our DFT code, with a search for lower electronic states (210 atoms): 254 s on 16 vCPUs (Intel Xeon).", "rev-vdW-DF2 force constants of an adsorbate by finite differences in our DFT code (211 atoms): 409 s on 16 vCPUs (AMD EPYC)."]}